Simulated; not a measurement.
{"formula": "Cs2Rb3NaCl6", "space_group": "C2/m", "property": "spin–orbit splittings at the band edges", "method": {"name": "r²SCAN with spin–orbit coupling", "program": "dft", "known_error": "In our tests on 11 semiconductors with no atom heavier than tellurium, r²SCAN's split-off energies were typically 5% under the measured ones (in Carrier and Wei, arXiv:cond-mat/0403409), while its gaps are usually too narrow, and its spin splittings have had only one test against measurement (Sakano et al., arXiv:1205.3005)."}, "notes": ["The bands, and so the gap, were made self-consistent with spin–orbit coupling, with no atom moved.", "The crystal has an inversion, which with time reversal keeps every level twofold, so no band's spins are split.", "Coordinates of k are in the reciprocal axes of the conventional cell.", "The remaining notes are on the crystal's structure and ground state.", "The gap of a halide in r²SCAN+rVV10 is typically 25 to 35% too narrow, by our tests."], "structure": {"cell": {"a": 8.097, "b": 13.948, "c": 7.908, "beta": 110.02}, "sites": [["Cs", "4g", 0, 0.1654, 0], ["Rb", "2c", 0, 0, 0.5], ["Rb", "4h", 0, 0.3283, 0.5], ["Na", "2b", 0, 0.5, 0], ["Cl", "4i", 0.289, 0, 0.2412], ["Cl", "8j", 0.2329, 0.3492, 0.247]], "relaxed_in": "r²SCAN+rVV10", "starting_structure": "a calculated one from the Alexandria database"}, "values": {"r²SCAN_gap_without_the_coupling_eV": 5.44, "r²SCAN_gap_with_the_coupling_eV": 5.42, "valence_top_at": "near k = (0.15, 0.46, 0.12)", "conduction_bottom_at": "Γ", "valence_spin_splitting_meV": 0, "valence_spin_splitting_coefficient_α_eV_Å": 0, "conduction_spin_splitting_meV": 0, "conduction_spin_splitting_coefficient_α_eV_Å": 0}, "ground_state": {"method": "r²SCAN+rVV10", "program": "dft", "energy_above_hull_meV_per_atom": 56, "magnetic_order": "none"}, "notes_on_the_results": {"notes": ["Without the coupling, neither edge is a threefold level that lies clear of the other bands, so no split-off energy is given."]}, "run_times": {"this_property": ["r²SCAN single point, 2 runs (12 atoms): 8 s (3×3×3 k-mesh) and 17 s (96 k-points) on 4 vCPUs (Intel Xeon).", "r²SCAN single point with band energies (12 atoms, 3×3×3 k-mesh, bands at 81 k-points): 13 s on 16 vCPUs (Intel Xeon).", "r²SCAN single point with band energies, 2 runs (12 atoms, 3×3×3 k-mesh): 12 s (bands at 15 k-points) and 15 s (bands at 26 k-points) on 4 vCPUs (Intel Xeon).", "r²SCAN+SOC single point with band energies (12 atoms, 3×3×3 k-mesh, with a search for the band edges over many further k-points): 15 s on 16 vCPUs (Intel Xeon).", "Together these used 11 vCPU-minutes."]}}